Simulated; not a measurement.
{"step": "MoH* + H* → Mo* + H2*", "face": "β-Mo₂N(001)", "about": "Part of a network of reactions for the thermal atomic layer deposition of Mo2N on itself. The slab was cut from the crystal at rev-vdW-DF2's lattice (a = 4.244, c = 7.987 Å), and is 10.3 Å thick, with its lowest 67% of atoms held and Mo and N outermost. In rev-vdW-DF2 it had the lowest surface energy of 12 endings with the film's own formula, of 8 low-index faces that aren't polar, each in its smallest cell. In rev-vdW-DF2's tests of this slab with Cl, CO and an adatom, a finer k-mesh than the energies' moved an energy of adsorption by up to 0.03 eV (1.3%), a wider cell (where the site was the same) by 0.01 eV (0.4%), and more held layers by 0.01 eV (0.6%), where the percentages are of those energies' mean size. In rev-vdW-DF2 3.5% of the bulk crystal's phonon modes are imaginary, down to 125i cm⁻¹, so it may distort, though this slab didn't. By that functional's static energies this ending would take up more N wherever the film is stable, so a lone fragment here binds to a face that would probably be partly covered. Vibrations are taken on a rigid slab, so by the reduced mass the stretch of a bond to one of its N, other than H's, can be a quarter or more too low. The film is taken to be this form of the crystal, though it may grow in another, or be amorphous.", "method": "Plane-wave PAW DFT in our DFT code. rev-vdW-DF2 made the structures and vibrations, from starts that learned potentials proposed, and r²SCAN+rVV10, optB88-vdW and RPBE are single points on those structures. optB88-vdW is close kin to rev-vdW-DF2, so their agreement shows little, and RPBE has no dispersion, so it binds large fragments too weakly. A star marks what is adsorbed. Each fragment is alone in its cell on a clean face, where a film that grows is crowded and rough. Energies are electronic, with no zero-point energy unless they say so. The slab is Mo72N36, with its lowest 72 atoms held, in a cell of 1.08 nm² by 25 Å, with a dipole correction. Its k-mesh is 2×2 shifted for structures and 3×3 shifted for energies, which are extrapolated from a Gaussian smearing of 0.2 eV. Each energy had a search for lower electronic states. rev-vdW-DF2's also tested for a magnet, and the other methods have spin only where it found one. Wavenumbers are with the slab held still, so by the reduced mass the stretch of a bond to one of its atoms is too low, by up to about half where that atom is much the lighter. Reactants and products are each at their lowest found, and apart, from runs that aren't among those timed here. For a metal complex that any cycle doses, a whole silane, H2, O2, O3 and N2O, that is only among the forms in which it lands from the gas. Atoms count as bonded within 1.22 times the sum of their covalent radii plus 0.1 Å, and hollows of different stacking aren't told apart.", "search": "The learned potential PET-MAD began 18 scans and 40 guesses with the bonds half made, and refined the lowest, which it also tried at 24 other places. Another learned potential climbed from 32 copies of the lowest tops. DFT tried 2 of the lowest paths, and a lower one may exist. Moves between sites and conformers are taken to be faster than the step. One calculator jumped between all these structures, which is the likely cause of any warning on its trajectory's energy.", "known_errors": ["Against 15 barriers of small molecules on Ru, Rh, Ir and NiAl, derived from measurements (three are those of functionals that match molecular beams, one of them RPBE), the mean absolute error was 0.41 eV (46% of the mean size) in rev-vdW-DF2, 0.50 (55%) in r²SCAN+rVV10, 0.35 (39%) in optB88-vdW and 0.16 (18%) in RPBE. On average rev-vdW-DF2 put the 7 from the gas 0.56 eV (77%) too low, the 5 splittings on the surface 0.29 eV (31%) too low and the 3 recombinations 0.28 eV (22%) too high. In rev-vdW-DF2, 29 differences between them of over 0.2 eV (0.87 on average) were 58% off, and 86% had the right sign. So rev-vdW-DF2 missed our pass mark (0.2 eV and 25%, with differences under 50% off and 85% right in sign). RPBE met it. Trends between faces are barely tested. No measured case had a halogen, a precursor or a large ligand, or was on Mo or a silicide.", "In all 26 whole reactions that were checked against tabulated enthalpies (of metal halides, carbonyls and RuO₄), all four methods put the way from the gaseous precursor to the film too far uphill, by a mean 1.6 to 1.9 eV a molecule (47% to 57% of the mean size). Their spread doesn't show this error, and how it's shared among the steps is unknown.", "A random 162 steps were searched again on PET-MAD alone, about three times as hard and from another seed. In rev-vdW-DF2 its top was over 0.1 eV lower (about 14% of a typical barrier) in 24, and that much higher in 11. Only 10 of the lower ones were converged saddles that lead to the products, and those were at most 0.5 eV lower.", "As a test of the program alone, VASP made r²SCAN+rVV10 single points on the same structures for 1099 steps of smaller fragments without spin. Its barriers differed from our DFT code's by a mean 0.004 eV (0.6% of their mean size), and by at most 0.03."], "outcome": "On the lowest proposed path DFT couldn't converge this step's saddle, so the barrier is only an estimate, which may be too high or too low. The top is no stationary point: DFT relaxed it with its reacting coordinates held where PET-MAD's path was highest, and with springs on any other bond within the adsorbate that was about to part. ", "reaction_energy_eV": {"rev-vdW-DF2": 0.54, "r²SCAN+rVV10": 0.6, "optB88-vdW": 0.48, "RPBE": 0.51, "range": "0.12 eV, 23% of their mean size (0.12 eV without RPBE)", "signs": "agree"}, "in_rev-vdW-DF2": {"apart": {"MoH*": "Mo to 5 Mo; H to 1 Mo", "H*": "H to 4 Mo", "Mo*": "Mo to 5 Mo", "H2*": "H to 1 Mo (×2)"}, "at_the_top": {"bonds_to_the_slab_Å": {"Mo1–N(s)": [1.97], "Mo1–Mo(s)": [2.27, 2.74, 2.88], "H2–Mo(s)": [1.81], "H3–Mo(s)": [1.77]}, "bader_charge_e": -0.14, "bader_charges_e": {"Mo1": 0.23, "H2": -0.16, "H3": -0.2}, "work_function_eV": {"clean": 4.15, "with_it": 3.88}, "d_band_centre_of_the_bonded_atoms_when_clean_eV": -0.3, "largest_move_of_a_slab_atom_Å": 0.35, "wavenumbers_cm-1": "853i 80 154 266 399 498 760 1499 1707"}}, "run_times": ["a search for a fragment's poses with the learned potential PET-MAD (110 atoms): 150 s on 16 vCPUs (AMD EPYC).", "a search for a step's saddles with the learned potential PET-MAD (111 atoms): 1,998 s on 16 vCPUs (AMD EPYC).", "rev-vdW-DF2 search for a saddle and its ends in our DFT code, with the learned potential PET-MAD choosing the steps, 2 runs (111 atoms): 1,219 to 10,164 s each on 16 vCPUs (Intel Xeon).", "rev-vdW-DF2 relaxation of a slab in our DFT code (108 atoms): 56 s on 16 vCPUs (AMD EPYC).", "rev-vdW-DF2 single point on a slab in our DFT code, with a search for lower electronic states, 3 runs (108 to 111 atoms): 35 to 961 s each on 16 vCPUs (AMD EPYC, Intel Xeon).", "r²SCAN+rVV10 single point on a slab in our DFT code, with a search for lower electronic states, 2 runs (108 to 111 atoms): 332 to 333 s each on 16 vCPUs (Intel Xeon).", "optB88-vdW single point on a slab in our DFT code, with a search for lower electronic states, 2 runs (108 to 111 atoms): 148 to 247 s each on 16 vCPUs (Intel Xeon).", "RPBE single point on a slab in our DFT code, with a search for lower electronic states, 2 runs (108 to 111 atoms): 90 to 180 s each on 16 vCPUs (AMD EPYC, Intel Xeon).", "searches for saddles and their ends with a learned potential, and not DFT (111 atoms): 18 s on one shared H100.", "rev-vdW-DF2 force constants of an adsorbate by finite differences in our DFT code (111 atoms): 766 s on 16 vCPUs (Intel Xeon)."]}